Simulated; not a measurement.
{"material": "amorphous Be₀.₉Si₀.₁O₁.₁ on GaN", "family": "amorphous insulators on GaN and silicon carbide", "design": {"channel": "GaN", "host": "Be", "guest": "Si", "share": 0.1, "nitrogen": 0}, "what": "band alignment of amorphous Be₀.₉Si₀.₁O₁.₁ on GaN(0001)", "method": "The line-up is the mean of 10 stacks in r²SCAN, and the insulator's edges are the median of 6 vibrating cells in dielectric-dependent PBE0. All were quenched with the learned potential PET-MAD. The channel's edges are HSE06's, with spin–orbit coupling. The code is our DFT code, but for the channel's lattice and spin–orbit shift and the permittivity, which are VASP's. The interfaces are abrupt, with no interlayer. A stack has a gap if r²SCAN gives it over 0.3 eV at its one k-point. The others are averaged in, and the barriers are unsound if they are the majority. The optical permittivity is from r²SCAN in VASP.", "check_against_measurements": {"summary": "Barriers for holes were compared with 18 photoemission values from three groups, mostly of simple oxides on GaN. A change of insulator within one group's values was 0.63 eV off, against 1.03 eV for predicting no change, but among the metal oxides alone it was hardly better than predicting no change. Barriers for electrons failed the same check (1.6 eV off, no better than no change), and oxynitrides, the interface's own dipole and the other properties are unchecked.", "properties": {"barrier for holes": {"bar": "missed, with an error in a change of 0.63 eV, where 0.5 was allowed and predicting no change gives 1.03", "least_change_taken_as_resolved": "0.65 eV"}}, "failed": {"barrier for electrons": "an error in a change of 1.63 eV, against a bar of 0.50 and 1.60 for predicting no change"}}, "known_limit": "Against 12 measured cases on GaN and SiC, ten of this method's conduction edges were within about 0.8 eV, as often high as low. MgO's was about 3 eV too low, and that of an oxide of Al and Ti 1.5 eV too high. So a change in the barrier for electrons between insulators was no better than predicting none.", "caveats": ["By our own rule, a cell is partly crystallised if its cations' strongest Bragg peak is over half a perfect crystal's. Glassy ones have 0.15 to 0.4 of it, and some lie between.", "The hybrid's gaps of these glasses can miss those of real films by about 2 eV either way. Silica's is 9.9 eV against a measured 8.9 (Afanas'ev and Stesmans, 2000), and MgO's barriers on GaN are 2.3 eV for holes and 0.1 for electrons, against a measured 1.2 and 2.8 (Supardan and colleagues, 2019)."], "percent_of_stacks_with_a_gap": 100.0, "channel_gap_ev": 3.154, "values": {"electron_barrier_ev": 3.122, "hole_barrier_ev": 2.207, "insulator_gap_ev": 8.483, "density_g_cm3": 2.351, "optical_permittivity": 2.562}, "standard_errors_of_sampling": {"electron_barrier_ev": 0.132, "hole_barrier_ev": 0.146, "insulator_gap_ev": 0.087, "density_g_cm3": 0.03, "optical_permittivity": 0.021}, "partly_crystallised_but_counted_with_the_rest": {"stacks": "0 of 10", "cells_of_the_glass": "0 of 6"}, "definitions": "The barrier for holes is the channel's valence edge less the insulator's, and that for electrons is the insulator's conduction edge less the channel's. By our own rule, the glass's valence edge passes over one filled level for every 20 anions, which in oxides usually puts it 0.2 to 0.7 eV under the highest, and with nitrogen can put it further. Its conduction edge passes over up to as many empty levels that are spread over fewer than ten atoms.", "run_times": ["r²SCAN and HSE06 on the channel's crystal in our DFT code (4 atoms): 11 s on 16 vCPUs (Intel Xeon).", "melt, quench and vibrations of the glass with PET-MAD, 6 runs (145 atoms): 2,583 to 5,007 s each on 4 vCPUs (AMD EPYC).", "r²SCAN relaxation of the glass in our DFT code, 6 runs (145 atoms): 66 to 202 s each on 16 vCPUs (AMD EPYC).", "levels of the glass in our DFT code, once with HSE06 and twice with dielectric-dependent PBE0, 6 runs (145 atoms): 202 to 421 s each on 16 vCPUs (AMD EPYC, Intel Xeon).", "melt and quench of the insulator on the channel with PET-MAD, 10 runs (330 atoms): 1,390 to 1,966 s each on 16 vCPUs (AMD EPYC).", "r²SCAN relaxation of the stack in our DFT code, 10 runs (420 atoms): 330 to 718 s each on 16 vCPUs (AMD EPYC, Intel Xeon)."]}